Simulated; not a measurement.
{"formula": "RbHgI", "space_group": "P4/nmm", "property": "orbital make-up of the electronic states", "method": {"name": "r²SCAN+rVV10, with Löwdin's projections of the states", "program": "our DFT code", "known_error": "In our tests on 61 crystals, our DFT code and VASP agreed within 0.05 eV on a centre and 1 point on a share nine times in ten, but another choice of orbitals often changes a share by 10 to 60% of itself, and typically moves a centre by 0.1 eV, or by 0.3 for an early metal's d and 0.7 for a metal's p."}, "notes": ["Our DFT code projects the states on free atoms' orbitals, made orthogonal by Löwdin's method, and our own script averages over energy, so counts and shares are approximate.", "A shell's centre is the mean energy of the middle 80% of its filled states, over all its element's atoms, and its marks are the means around their 10% and 90% points. Its count includes its share of the bonds, so a formally empty shell has one too.", "Energies are from the valence-band top, and states are counted down to −17 eV. A shell may have gaps between its marks, so its centre is a mean and needn't be a level. Weight in a distant band can pull a mark far out, and the centre too.", "The shares of the highest filled and the lowest empty state are means over any states that are degenerate with them. Those within 0.3 eV can differ, since a flatter band nearby can outweigh that state.", "These states are calculated without spin–orbit coupling, which would split Hg 5d, I 5p and Rb 4p.", "The remaining notes are on the crystal's structure and ground state.", "The gap in r²SCAN+rVV10 is typically 20 to 30% too narrow, by our tests."], "caution": "Some of these results are doubtful; see the notes after them.", "structure": {"origin_choice": 2, "cell": {"a": 5.05, "c": 9.562}, "sites": [["Rb", "2c", 0.25, 0.25, 0.3034], ["Hg", "2a", 0.75, 0.25, 0], ["I", "2c", 0.25, 0.25, 0.6832]], "relaxed_in": "r²SCAN+rVV10", "starting_structure": "a calculated one from the Alexandria database"}, "values": {"filled_shells": {"Rb 4p": {"electrons_per_atom": 6.0, "centre_eV": -10.43, "lower_mark_eV": -10.6, "upper_mark_eV": -10.3}, "Hg 5d": {"electrons_per_atom": 10.0, "centre_eV": -5.49, "lower_mark_eV": -5.7, "upper_mark_eV": -5.3}, "I 5p": {"electrons_per_atom": 5.7, "centre_eV": -1.4, "lower_mark_eV": -2.1, "upper_mark_eV": -0.8}}, "shares_within_0.3_eV_of_the_valence_band_top_percent": {"I 5p": 10, "Hg 5d": 1, "the rest": 90}, "shares_within_0.3_eV_of_the_conduction_band_bottom_percent": {"I 5p": 4, "the rest": 96}, "shares_of_the_highest_filled_state_percent": {"Hg 5d": 1, "the rest": 99}, "shares_of_the_lowest_empty_state_percent": {"I 5p": 2, "the rest": 98}}, "ground_state": {"method": "r²SCAN+rVV10", "program": "our DFT code", "energy_above_hull_meV_per_atom": 102, "magnetic_order": "none"}, "notes_on_the_results": {"notes": ["The highest energy at which Rb 4p holds most of the states is −10.16 eV, and the next band begins 4.20 eV above that.", "The rest of the states lies in shells that aren't named, such as most elements' outer s, or in no orbital, as between the atoms. At the valence-band top and conduction-band bottom it is so large that the named shells are a poor description. Most metals' empty p shells aren't projected on, so their neighbours' counts and shares take in part of that weight."]}, "run_times": {"this_property": ["Our DFT code, r²SCAN+rVV10 single point with density of states (6 atoms, 75 k-points, 726-point k-mesh for the density of states): 5 s on 16 vCPUs (AMD EPYC)."]}}